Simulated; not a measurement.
{"formula": "La8CoZn2", "space_group": "C2/m", "property": "altermagnetism and spin splitting", "method": {"name": "r²SCAN", "program": "dft", "known_error": "Its classing of a given order agreed with a second analysis for all 137 antiferromagnets in our tests, so it is as sure as the calculated order and structure."}, "notes": ["These values belong to the calculated collinear order, which may well not be the real one, and another order would have others.", "In the calculated order, spins are opposed in all of the Co–Co pairs at 5.26 Å and in none at 6.90 Å. The real crystal's pattern can be another.", "The remaining notes are on the crystal's structure and ground state.", "r²SCAN puts the magnetic metals Cr, Fe and Co too low in energy beside many of their compounds, so one that has been made can seem unstable, most of all where that element is among its competing phases.", "r²SCAN can give a metal moments that are too large, or that the real one lacks, and can choose the wrong order."], "values": {"is_altermagnet": false, "largest_spin_moment_within_a_sphere_μB": 1.51}, "structure": {"cell": {"a": 18.698, "b": 5.259, "c": 6.904, "beta": 101.78}, "sites": [["La", "4i", 0.088, 0, 0.4385], ["La", "4i", 0.1579, 0, 0.9534], ["La", "4i", 0.2976, 0, 0.6953], ["La", "4i", 0.4738, 0, 0.2008], ["Co", "2a", 0, 0, 0], ["Zn", "4i", 0.3085, 0, 0.2624]], "relaxed_in": "r²SCAN", "starting_structure": "a calculated one from the Alexandria database"}, "ground_state": {"method": "r²SCAN", "program": "dft", "energy_above_hull_meV_per_atom": 45, "magnetic_order": "antiferromagnetic"}, "notes_on_the_results": {"notes": ["It isn't an altermagnet, since a translation takes one spin's atoms to the other's, which makes the two spins' bands the same at every k-point. None of the orders that were searched is one."]}}